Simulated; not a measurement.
{"formula": "HgCl2", "space_group": "Pnma", "property": "an insulator's quasiparticle gap, as photoemission measures it", "method": {"name": "G₀W₀, starting from the crystal as relaxed in r²SCAN+rVV10", "program": "dft", "settings": {"start": "HSE06"}, "as_run": ["G₀W₀ from HSE06, by the DFT code, on the structure that r²SCAN+rVV10 relaxed in the DFT code, with the screening's full dependence on frequency and without spin–orbit coupling or phonons."], "by_quantity": ["band gap, least direct gap: G₀W₀ from HSE06"], "in_general": "One step of many-body perturbation theory corrects a starting functional's band edges for screened exchange and correlation. Excitons, phonons and spin–orbit coupling, which usually lower absorption edges, are left out. Started from r²SCAN it averaged 0.1 eV above 24 simple solids' measured gaps, and started from HSE06 0.3, scattering by 0.2. From r²SCAN, shallow filled d levels left gaps too narrow, by 1.4 eV in CuCl and 0.5 in ZnO, probably partly because our basis is incomplete. The DFT code calculates the quasiparticle levels. Our own scripts extrapolate them in plane waves and k-points, interpolate the corrections onto the crystal's denser bands, and for heavy atoms may estimate spin–orbit coupling from its effect in r²SCAN."}, "notes": ["G₀W₀ from HSE06, by the DFT code, on the structure that r²SCAN+rVV10 relaxed in the DFT code, with the screening's full dependence on frequency and without spin–orbit coupling or phonons."], "structure": {"cell": {"a": 12.642, "b": 5.863, "c": 4.269}, "sites": [["Hg", "4c", 0.1249, 0.25, 0.0462], ["Cl", "4c", 0.2676, 0.25, 0.3831], ["Cl", "4c", 0.4833, 0.25, 0.7941]], "relaxed_in": "r²SCAN+rVV10", "starting_structure": "a measured one from the Crystallography Open Database"}, "values": {"band_gap_by_G₀W₀_from_HSE06_in_eV": 5.52, "least_direct_gap_by_G₀W₀_from_HSE06_in_eV": 5.52, "excess_of_the_least_direct_gap_over_the_band_gap_by_G₀W₀_from_HSE06_in_eV": 0}, "notes_on_the_results": {"notes": ["Band gap by G₀W₀: 5.52 eV, direct, at Γ.", "In HSE06, G₀W₀'s two edge states lie 4.13 eV apart. With bare exact exchange in place of HSE06's exchange and correlation they would lie 11.3 eV apart, so screening takes back 5.8 eV. The quasiparticles' weights Z are 0.80 at the top and 0.84 at the bottom.", "Convergence: 18 k-points, with the screening and the empty bands cut off at 100 eV, give an unconverged 5.41 eV. Extrapolating the mesh, from 8 and 18 points, changes that by −0.01 eV. Extrapolating the basis, by runs with harder PAW files and cutoffs of up to 260 eV on a coarser mesh, from r²SCAN, and by a remainder that is fitted to higher cutoffs in small cells, changes it by +0.11 eV. The numerical error is about ±0.06 eV, mostly from the basis."], "on_the_method": {"caveats": ["The numerical error is about ±0.06 eV, mostly from the basis."], "uncertainty_of_the_calculation": {"band gap": "0.06 eV"}}}, "run_times": {"this_calculation": ["G₀W₀@HSE06 quasiparticle energies with their ground state (12 atoms, 8 k-points, 787 bands, 100 eV screening cutoff): 63 min on 4 vCPUs (AMD EPYC).", "G₀W₀@HSE06 quasiparticle energies with their ground state (12 atoms, 18 k-points, 787 bands, 100 eV screening cutoff): 16 min on 16 vCPUs (Intel Xeon).", "G₀W₀@r²SCAN quasiparticle energies with their ground state, 2 runs (12 atoms, 4 k-points): 2.3 min (787 bands, 100 eV screening cutoff) and 4.3 min (841 bands, 105 eV screening cutoff) on 4 vCPUs (Intel Xeon).", "G₀W₀@r²SCAN quasiparticle energies with their ground state (12 atoms, 4 k-points, 1,591 bands, 165 eV screening cutoff): 3.2 min on 16 vCPUs (AMD EPYC).", "G₀W₀@r²SCAN quasiparticle energies with their ground state (12 atoms, 4 k-points, 3,081 bands, 260 eV screening cutoff): 10 min on 60 vCPUs (AMD EPYC).", "r²SCAN+rVV10 single point with band energies (12 atoms, 32 k-points, bands at 8 k-points): 15 s on 4 vCPUs (Intel Xeon).", "r²SCAN single point, 2 runs (12 atoms): 5 s (32 k-points) and 15 s (150 k-points) on 4 vCPUs.", "r²SCAN single point with band energies (12 atoms, 32 k-points, bands at 72 k-points): 7 s on 16 vCPUs (AMD EPYC).", "r²SCAN single point with band energies (12 atoms, 32 k-points, bands at 4 k-points): 10 s on 4 vCPUs (Intel Xeon).", "r²SCAN+SOC single point with band energies (12 atoms, 32 k-points, with a search for the band edges over many further k-points): 96 s on 16 vCPUs (AMD EPYC).", "Together these used 21 vCPU-hours."]}}